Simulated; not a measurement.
{"formula": "CeNpBr6", "space_group": "C2/m", "property": "relaxed structure and formation energy", "method": {"name": "r²SCAN+rVV10", "program": "dft", "known_error": "On compounds of Pa to Cm in our tests, with or without rVV10, it missed over 50 measured formation enthalpies by 0.07 to 0.08 eV per atom and 147 volumes by 2.2% on average."}, "notes": ["A learned potential took the relaxation's first steps, and DFT finished it. No distortion of lower symmetry was looked for, except any that an order of spins or orbitals brings, so the crystal may be unstable against one.", "The hull is built from a list of measured and predicted phases of these elements, in the same method. Most of those were relaxed by a learned potential and then loosely by DFT, which in a few left the potential's cell as it was.", "In our tests the cohesive energies of Th to Cm missed by up to 1 eV per atom.", "A label such as Br1 counts that element's sites, in the structure's order.", "The formation energy is relative to fcc Ce, α-Np and solid Br₂.", "Our list of phases has no other structure of this formula, so none was compared.", "r²SCAN leaves the 4f electron of trivalent Ce at the Fermi level, which can make an insulator a metal. A partly filled 4f shell has several states in r²SCAN, and a calculation can end in one that is up to 0.1 eV per atom above the lowest.", "A partly filled 5f shell has several states in r²SCAN, and a calculation can end in one that is up to 0.1 eV per atom above the lowest, with another gap and another ranking of the magnetic orders.", "The moments on neptunium are the spins alone, without the orbital moment, which opposes the spin and is usually as large or larger. The real moments on neptunium, and their order, may be quite different, or they may vanish.", "Neptunium has no stable isotope, so this crystal is radioactive.", "Its gap is called direct or indirect in the zone of the magnetic cell, which is twice as large as the crystal's primitive cell and folds its bands. r²SCAN puts the filled 5f levels of neptunium too high and the empty ones too low, so the real gap may be much wider than r²SCAN's, as it was by 1.5 to 2 eV in our tests of three dioxides.", "r²SCAN+rVV10 can choose the wrong magnetic order, or give one to a crystal that really has none.", "The moment on Ce is the spin alone, without the orbital moment, which opposes the spin and is usually larger."], "structure": {"cell": {"a": 7.21, "b": 11.67, "c": 7.211, "beta": 106.46}, "sites": [["Ce", "2a", 0, 0, 0], ["Np", "2d", 0, 0.5, 0.5], ["Br", "4i", 0.2497, 0, 0.7479], ["Br", "8j", 0.2472, 0.3331, 0.7488]], "relaxed_in": "r²SCAN+rVV10", "before_relaxation": {"source": "a calculated one from the Alexandria database", "space_group": "C2/m", "cell": {"a": 7.272, "b": 13.01, "c": 7.221, "beta": 106.42}, "sites": [["Ce", "2a", 0, 0, 0], ["Np", "2d", 0, 0.5, 0.5], ["Br", "4i", 0.2484, 0, 0.7455], ["Br", "8j", 0.2466, 0.3506, 0.7492]]}}, "values": {"formation_energy_eV_per_atom": -1.97, "energy_above_hull_meV_per_atom": 99, "cohesive_energy_eV_per_atom": 4.24, "band_gap_eV": 1.09, "gap_is_direct": true, "least_direct_gap_eV": 1.09, "density_g_per_cm3": 4.89, "volume_Å3_per_atom": 36.36, "magnetic_order": "antiferromagnetic", "kind_of_order_is_decided_in_this_method": true, "net_moment_μB_per_formula_unit": 0.0, "dimensions_of_bonding": 2, "is_polar": false, "nearest_neighbours_Å": {"Np–Br": 2.88, "Ce–Br": 2.9}, "neighbours": {"Ce": "6 Br (2 at 2.90 and 4 at 2.92 Å) [CeBr₆ octahedron, angles 84 to 96°]", "Np": "6 Br (2 at 2.88 and 4 at 2.89 Å) [NpBr₆ octahedron, angles 85 to 95°]", "Br1": "1 Np at 2.88 Å and 1 Ce at 2.90 Å", "Br2": "1 Np at 2.89 Å and 1 Ce at 2.92 Å"}, "lowest_mixture_of_other_formulas": [{"formula": "CeBr3", "space_group": "P6_3/m", "share_of_atoms": 0.5, "formation_energy_eV_per_atom": -2.185, "structure_is_from": "the Materials Project"}, {"formula": "NpBr3", "space_group": "P6_3/m", "share_of_atoms": 0.5, "formation_energy_eV_per_atom": -1.952, "structure_is_from": "the Materials Project"}], "energy_above_that_mixture_meV_per_atom": 99}, "notes_on_the_results": {"notes": ["Through its 6 Br, Ce shares edges with 2 Np, and corners with 2 Np. Through its 6 Br, Np shares edges with 2 Ce, and corners with 2 Ce.", "The strongest bonds, judged by their lengths, form layers, and the shortest contact between those is Br–Br at 3.89 Å.", "Its bands and formation energy have no values with spin–orbit coupling, since the further runs for that didn't find the crystal's gap again, even without the coupling. In r²SCAN+rVV10 their gaps are 1.02 eV with it and 0.50 eV without it, on their own k-mesh."]}, "run_times": {"relaxation_and_ground_state": ["The learned potential PET-OMat, first guess at the structure, which DFT may not use (8 atoms): 11 s on 4 vCPUs (AMD EPYC).", "r²SCAN+rVV10 single point, 10 runs (spin-polarised): from 27 s (8 atoms, 48 k-points, light settings) to 9.2 min (16 atoms, 16 k-points, light settings) on 4 vCPUs (AMD EPYC), summing to 25 min.", "r²SCAN+rVV10 single point, 13 runs (spin-polarised): from 30 s (8 atoms, 96 k-points, light settings) to 6.9 min (16 atoms, 48 k-points, light settings) on 16 vCPUs, summing to 34 min.", "r²SCAN+rVV10 relaxation, with its SCF unconverged, 5 runs (spin-polarised): from 45 s (8 atoms, 30 k-points) to 3.8 min (16 atoms, 90 k-points, 3 steps) on 16 vCPUs, summing to 8.3 min.", "r²SCAN+rVV10 relaxation, 4 runs (spin-polarised): from 3.2 min (8 atoms, 30 k-points, 6 steps) to 13 min (8 atoms, 160 k-points, 8 steps) on 16 vCPUs, summing to 24 min.", "r²SCAN+rVV10 relaxation (16 atoms, 90 k-points, spin-polarised, 2 steps): 2.8 min on 32 vCPUs (AMD EPYC).", "r²SCAN+rVV10 single point, with its SCF unconverged, 2 runs (spin-polarised, light settings): 59 s (8 atoms, 128 k-points) and 1.9 min (16 atoms, 64 k-points) on 16 vCPUs (AMD EPYC).", "r²SCAN+rVV10 single point with band energies, 5 runs (16 atoms, spin-polarised): from 65 s to 8.6 min (both of those: 90 k-points, bands at 61 k-points) on 16 vCPUs, summing to 29 min.", "r²SCAN+rVV10+SOC single point with band energies (16 atoms, 12 k-points, bands at 10 k-points): 16 min on 16 vCPUs (Intel Xeon).", "Together these used 34 vCPU-hours."]}}